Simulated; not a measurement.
{"formula": "ZnCN2", "space_group": "I-42d", "property": "phonon spectrum", "method": {"name": "harmonic phonons by finite displacements in r²SCAN", "program": "The DFT code for the forces and phonopy 4.13 for the interpolation, with our own scripts for the force constants and sums", "known_error": "In our tests of r²SCAN on insulators without moments, the highest optical frequency at Γ, without any longitudinal shift, was typically 1.3% from the measured one (91 crystals) and the entropy at 298 K 1.2% (62), with nine in ten within about 6 and 4%, but one soft polar mode was 30% too low."}, "notes": ["The force constants are from frozen waves at 4 distinct wavevectors, on a superlattice that is at least 10 Å across.", "The LO–TO splitting is from Born charges and ε∞ found by perturbation theory with r²SCAN.", "The optical frequencies at Γ are without the shift of the longitudinal modes.", "The sums over the modes are given whether or not the crystal survives to each temperature, and leave out anharmonicity and thermal expansion.", "An instability between the calculated wavevectors could be missed, as could a weak one to a uniform strain.", "The Debye temperature is that of a Debye spectrum with the same mean frequency, and can lie far from the usual one, which rests on the sound waves.", "The dispersion's lines are in the reciprocal axes of the conventional cell, and run from Γ up to the wave that doubles the primitive cell. A point with * is interpolated, which is least sure for the lowest branches, and can make a real mode imaginary. At ζ = 0 the longitudinal modes have their shift for that direction.", "Wavevectors q are in the reciprocal axes of the conventional cell.", "The remaining notes are on the crystal's structure and ground state.", "The gap in r²SCAN is typically 20 to 30% too narrow, by our tests."], "caution": "The crystal's structure or ground state is in some doubt; see the notes after the results.", "structure": {"cell": {"a": 8.785, "c": 5.412}, "sites": [["Zn", "8d", 0.0464, 0.25, 0.125], ["C", "8d", 0.5686, 0.25, 0.125], ["N", "16e", 0.0724, 0.6913, 0.4201]], "relaxed_in": "r²SCAN", "starting_structure": "a measured one from the Crystallography Open Database"}, "values": {"has_imaginary_modes": false, "highest_frequency_cm-1": 2233, "optical_frequencies_at_gamma_cm-1": [57, 84, 84, 86, 107, 125, 134, 172, 172, 190, 190, 206, 206, 216, 224, 225, 254, 307, 330, 330, 343, 380, 396, 396, 407, 432, 453, 460, 460, 667, 674, 674, 684, 688, 693, 693, 700, 1335, 1340, 1340, 1345, 2076, 2088, 2108, 2108], "highest_longitudinal_frequency_at_gamma_cm-1": 2233, "frequencies_at_zone_boundary_cm-1": {"q = (1/2, 1/2, 0)": [50, 50, 62, 62, 106, 106, 108, 108, 133, 133, 157, 157, 187, 187, 209, 209, 233, 233, 239, 239, 315, 315, 346, 346, 391, 391, 420, 420, 437, 437, 460, 460, 672, 672, 684, 684, 691, 691, 699, 699, 1337, 1337, 1342, 1342, 2075, 2075, 2124, 2124], "q = (1/2, 0, 1/2)": [54, 65, 88, 89, 110, 115, 123, 127, 150, 154, 168, 182, 202, 204, 206, 218, 228, 235, 239, 254, 328, 332, 338, 340, 386, 395, 411, 416, 417, 442, 449, 466, 668, 672, 677, 684, 689, 693, 695, 698, 1334, 1336, 1337, 1340, 2075, 2118, 2131, 2209], "q = (0, 0, 1)": [80, 80, 82, 82, 99, 99, 103, 103, 155, 155, 164, 164, 174, 174, 203, 203, 227, 227, 243, 243, 314, 314, 344, 344, 400, 400, 426, 426, 435, 435, 453, 453, 676, 676, 681, 681, 692, 692, 698, 698, 1340, 1340, 1340, 1340, 2065, 2065, 2132, 2132]}, "dispersion_cm-1": {"(ζ, 0, 0)": {"ζ = 0": [0, 0, 0, 57, 84, 84, 86, 107, 125, 134, 172, 178, 190, 205, 206, 216, 224, 225, 226, 253, 307, 330, 343, 346, 380, 396, 407, 422, 432, 453, 460, 460, 667, 674, 685, 686, 688, 693, 697, 700, 1335, 1340, 1340, 1345, 2076, 2088, 2108, 2129], "ζ = 1/2*": [44, 49, 81, 83, 84, 90, 101, 106, 121, 139, 167, 174, 182, 194, 201, 205, 223, 237, 238, 246, 310, 322, 344, 345, 389, 398, 415, 426, 427, 445, 458, 459, 670, 674, 682, 685, 689, 693, 698, 699, 1337, 1340, 1340, 1343, 2070, 2075, 2122, 2131], "ζ = 1": [80, 80, 82, 82, 99, 99, 103, 103, 155, 155, 164, 164, 174, 174, 203, 203, 227, 227, 243, 243, 314, 314, 344, 344, 400, 400, 426, 426, 435, 435, 453, 453, 676, 676, 681, 681, 692, 692, 698, 698, 1340, 1340, 1340, 1340, 2065, 2065, 2132, 2132]}, "(ζ, ζ, 0)": {"ζ = 0": [0, 0, 0, 57, 84, 84, 86, 107, 125, 134, 172, 178, 190, 205, 206, 216, 224, 225, 226, 253, 307, 330, 343, 346, 380, 396, 407, 422, 432, 453, 460, 460, 667, 674, 685, 686, 688, 693, 697, 700, 1335, 1340, 1340, 1345, 2076, 2088, 2108, 2129], "ζ = 1/4*": [28, 33, 62, 67, 79, 93, 99, 108, 126, 134, 165, 180, 183, 192, 204, 220, 223, 229, 233, 250, 309, 323, 344, 346, 384, 395, 410, 427, 428, 448, 459, 461, 669, 673, 683, 686, 688, 693, 698, 700, 1336, 1339, 1340, 1344, 2074, 2083, 2115, 2129], "ζ = 1/2": [50, 50, 62, 62, 106, 106, 108, 108, 133, 133, 157, 157, 187, 187, 209, 209, 233, 233, 239, 239, 315, 315, 346, 346, 391, 391, 420, 420, 437, 437, 460, 460, 672, 672, 684, 684, 691, 691, 699, 699, 1337, 1337, 1342, 1342, 2075, 2075, 2124, 2124]}, "(0, 0, ζ)": {"ζ = 0": [0, 0, 0, 57, 84, 84, 86, 107, 127, 134, 172, 172, 190, 190, 206, 206, 216, 224, 225, 253, 330, 330, 343, 367, 380, 396, 396, 430, 432, 453, 460, 460, 668, 674, 674, 685, 688, 693, 693, 700, 1335, 1340, 1340, 1345, 2076, 2108, 2108, 2233], "ζ = 1/2*": [81, 81, 89, 89, 105, 111, 111, 121, 145, 158, 158, 188, 202, 202, 216, 221, 233, 233, 233, 251, 330, 331, 331, 343, 396, 396, 400, 408, 421, 448, 448, 465, 669, 673, 673, 686, 688, 695, 695, 698, 1334, 1336, 1336, 1341, 2077, 2119, 2119, 2219], "ζ = 1": [80, 80, 82, 82, 99, 99, 103, 103, 155, 155, 164, 164, 174, 174, 203, 203, 227, 227, 243, 243, 314, 314, 344, 344, 400, 400, 426, 426, 435, 435, 453, 453, 676, 676, 681, 681, 692, 692, 698, 698, 1340, 1340, 1340, 1340, 2065, 2065, 2132, 2132]}}, "density_of_states": {"bin_width_cm-1": 200, "percent_of_modes": [28, 26, 13, 17, 0, 0, 8, 0, 0, 0, 8, 1]}, "mean_frequency_cm-1": 566, "mean_frequency_by_element_cm-1": {"Zn": 176, "C": 868, "N": 609}, "debye_temperature_of_the_mean_frequency_K": 1085, "widest_gap_cm-1": 720, "branch_groups": [{"branches": 20, "range_cm-1": [0, 254], "kinetic_energy_percent": {"Zn": 52, "N": 40}}, {"branches": 4, "range_cm-1": [307, 367], "kinetic_energy_percent": {"N": 60, "C": 20, "Zn": 20}}, {"branches": 8, "range_cm-1": [380, 468], "kinetic_energy_percent": {"N": 57, "C": 33}}, {"branches": 8, "range_cm-1": [667, 700], "kinetic_energy_percent": {"C": 50, "N": 49}}, {"branches": 4, "range_cm-1": [1332, 1345], "kinetic_energy_percent": {"N": 100}}, {"branches": 4, "range_cm-1": [2065, 2233], "kinetic_energy_percent": {"C": 71, "N": 29}}], "zero_point_energy_meV_per_atom": 105.2, "vibrational_free_energy_meV_per_atom": {"50 K": 105, "100 K": 103, "200 K": 94, "298 K": 78, "600 K": -2, "1000 K": -158}, "vibrational_entropy_J_per_K_mol_atoms": {"50 K": 1.6, "100 K": 5.3, "200 K": 12.6, "298 K": 18.5, "600 K": 31.6, "1000 K": 42.7}, "isochoric_heat_capacity_J_per_K_mol_atoms": {"50 K": 3.3, "100 K": 7.7, "200 K": 13.4, "298 K": 16.4, "600 K": 20.7, "1000 K": 22.8}, "isochoric_specific_heat_at_298_K_J_per_g_K": 0.624, "mean_on_site_force_constant_N_per_m": {"Zn": 164, "C": 898, "N": 537}, "rms_displacement_along_one_axis_at_298_K_Å": {"Zn": 0.103, "C": 0.1, "N": 0.116}, "rms_displacement_along_one_axis_at_0_K_Å": {"Zn": 0.046, "C": 0.059, "N": 0.064}, "rms_displacement_by_axis_at_298_K_Å": {"Zn": {"c": 0.088, "perpendicular to c": 0.109}, "C": {"c": 0.085, "perpendicular to c": 0.107}, "N": {"c": 0.091, "perpendicular to c": 0.126}}}, "ground_state": {"method": "r²SCAN", "program": "dft", "energy_above_hull_meV_per_atom": 0, "magnetic_order": "none"}, "notes_on_the_results": {"notes": ["The zone's boundary is listed only where a wave doubles the cell. The softest mode there has 69% of its kinetic energy on Zn and 22% on N, and moves the atoms mostly perpendicular to c.", "The remaining notes are on the crystal's structure and ground state.", "Learned potentials relaxed some other structures of this formula and put them higher, and DFT didn't calculate them, so one may still be lower."]}, "run_times": {"this_property": ["r²SCAN single point, 15 runs (16 atoms, 64 k-points): 22 to 53 s each on 4 vCPUs, summing to 6.8 min.", "r²SCAN single point, 43 runs (32 atoms, 32 k-points): 14 to 31 s each on 16 vCPUs, summing to 13 min.", "r²SCAN DFPT permittivity and Born charges with their ground state (16 atoms, 45 k-points, 96-point k-mesh for the field's response in a reduced basis): 1.7 min on 16 vCPUs (Intel Xeon).", "phonopy, phonon spectrum and thermal properties from given force constants (16 atoms): 11 s on 4 vCPUs (Intel Xeon).", "phonopy, phonon density of states from given force constants (16 atoms): 6 s on 4 vCPUs (Intel Xeon).", "phonopy, phonon dispersion from given force constants (16 atoms): 1 s on 4 vCPUs (Intel Xeon).", "Together these used 4.4 vCPU-hours."]}}